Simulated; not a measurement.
{"step": "Al(Me-amd)* → Al* + Me-amd*", "abbreviations": {"Me-amd": "N,N'-dimethylacetamidinate, C4H9N2"}, "face": "IrAl(110)", "about": "Part of a network of reactions for the thermal atomic layer deposition of IrAl on itself. The slab was cut from the crystal at rev-vdW-DF2's lattice (a = 3.006 Å), and is 6.5 Å thick, with its lowest 50% of atoms held and Al and Ir outermost. In rev-vdW-DF2 it had the lowest surface energy, by only 1 to 3%, of 8 endings of 5 low-index faces that aren't polar, each in its smallest cell, at chemical potentials midway between those of the film's equilibria with its two neighbouring solids. In rev-vdW-DF2's tests of this slab with Cl, CO and an adatom, a finer k-mesh than the energies' moved an energy of adsorption by up to 0.04 eV (2.2%), a wider cell (where the site was the same) by 0.02 eV (1.0%), and more held layers by 0.08 eV (4.1%), where the percentages are of those energies' mean size.", "method": "Plane-wave PAW DFT in our DFT code. rev-vdW-DF2 made the structures and vibrations, from starts that learned potentials proposed, and r²SCAN+rVV10, optB88-vdW and RPBE are single points on those structures. optB88-vdW is close kin to rev-vdW-DF2, so their agreement shows little, and RPBE has no dispersion, so it binds large fragments too weakly. A star marks what is adsorbed. Each fragment is alone in its cell on a clean face, where a film that grows is crowded and rough. Energies are electronic, with no zero-point energy unless they say so. The slab is Al32Ir32, with its lowest 32 atoms held, in a cell of 1.02 nm² by 25 Å, with a dipole correction. Its k-mesh is 2×2 shifted for structures and 3×3 for energies, which are extrapolated from a Gaussian smearing of 0.2 eV. Each energy had a search for lower electronic states. rev-vdW-DF2's also tested for a magnet, and the other methods have spin only where it found one. Wavenumbers are with the slab held still, so by the reduced mass the stretch of a bond to one of its atoms is too low, by up to about half where that atom is much the lighter. Reactants and products are each at their lowest found, and apart, from runs that aren't among those timed here. Atoms count as bonded within 1.22 times the sum of their covalent radii plus 0.1 Å, and hollows of different stacking aren't told apart.", "search": "The learned potential PET-MAD began 32 scans, and refined the lowest, which it also tried at 24 other places. Another learned potential climbed from 32 copies of the lowest tops. DFT tried 3 of the lowest paths, and a lower one may exist. Moves between sites and conformers are taken to be faster than the step. One calculator jumped between all these structures, which is the likely cause of any warning on its trajectory's energy.", "known_errors": ["Against 15 barriers of small molecules on Ru, Rh, Ir and NiAl, derived from measurements (three are those of functionals that match molecular beams, one of them RPBE), the mean absolute error was 0.41 eV (46% of the mean size) in rev-vdW-DF2, 0.50 (55%) in r²SCAN+rVV10, 0.35 (39%) in optB88-vdW and 0.16 (18%) in RPBE. On average rev-vdW-DF2 put the 7 from the gas 0.56 eV (77%) too low, the 5 splittings on the surface 0.29 eV (31%) too low and the 3 recombinations 0.28 eV (22%) too high. In rev-vdW-DF2, 29 differences between them of over 0.2 eV (0.87 on average) were 58% off, and 86% had the right sign. So rev-vdW-DF2 missed our pass mark (0.2 eV and 25%, with differences under 50% off and 85% right in sign). RPBE met it. Trends between faces are barely tested. No measured case had a halogen, a precursor or a large ligand, or was on Mo or a silicide.", "In all 26 whole reactions that were checked against tabulated enthalpies (of metal halides, carbonyls and RuO₄), all four methods put the way from the gaseous precursor to the film too far uphill, by a mean 1.6 to 1.9 eV a molecule (47% to 57% of the mean size). Their spread doesn't show this error, and how it's shared among the steps is unknown.", "A random 162 steps were searched again on PET-MAD alone, about three times as hard and from another seed. In rev-vdW-DF2 its top was over 0.1 eV lower (about 14% of a typical barrier) in 24, and that much higher in 11. Only 10 of the lower ones were converged saddles that lead to the products, and those were at most 0.5 eV lower.", "As a test of the program alone, VASP made r²SCAN+rVV10 single points on the same structures for 1099 steps of smaller fragments without spin. Its barriers differed from our DFT code's by a mean 0.004 eV (0.6% of their mean size), and by at most 0.03."], "outcome": "The top is a saddle that was converged on DFT's forces, with a negative curvature along its mode. DFT relaxations from its two sides gave the structures before and after it. Those could stop at 0.05 eV/Å, so either may be a shelf and no true minimum. It's the highest point of a path of several stages, not all of which DFT followed. The reactants are still whole on both sides of this saddle, so it only changes how they're bound. A further search went on from there towards the products, and its top lies 0.08 eV lower in rev-vdW-DF2.", "top_above_the_reactants_eV": {"rev-vdW-DF2": 1.3, "r²SCAN+rVV10": 1.39, "optB88-vdW": 1.32, "RPBE": 2.0, "range": "0.70 eV, 47% of their mean size (0.09 eV without RPBE)"}, "reaction_energy_eV": {"rev-vdW-DF2": 0.9, "r²SCAN+rVV10": 0.94, "optB88-vdW": 1.04, "RPBE": 1.64, "range": "0.74 eV, 65% of their mean size (0.14 eV without RPBE)", "signs": "agree"}, "rates": {"about": "By transition-state theory, at kT/h over the highest in free energy of the top and the two sides, with no tunnelling, diffusion or count of equivalent paths. Where two fragments meet, a constant is per site, and is to be multiplied by both coverages. The adsorbate's atoms vibrate harmonically on a rigid slab, with imaginary modes and those under 50 cm⁻¹ raised to that, which understates the entropy of what is loosely bound.", "°C": [200, 300, 400], "forward": {"rev-vdW-DF2_zero_point_change_to_the_top_eV": -0.03, "rev-vdW-DF2_prefactor_over_the_top_at_300_°C_per_s": "4.6e+10", "log10_rate_constant_per_s": {"rev-vdW-DF2": [-2.8, -0.5, 1.1], "r²SCAN+rVV10": [-3.8, -1.3, 0.5], "optB88-vdW": [-3.1, -0.7, 0.9], "RPBE": [-10.3, -6.7, -4.1], "range": [7.5, 6.2, 5.2], "range_without_RPBE": [1.0, 0.8, 0.6]}}, "backward": {"rev-vdW-DF2_zero_point_change_to_the_top_eV": -0.07, "rev-vdW-DF2_prefactor_over_the_top_at_300_°C_per_s": "7.8e+12", "log10_rate_constant_per_s": {"rev-vdW-DF2": [9.3, 10.0, 10.5], "r²SCAN+rVV10": [8.8, 9.5, 10.1], "optB88-vdW": [10.5, 11.0, 11.3], "RPBE": [9.7, 10.3, 10.7], "range": [1.7, 1.5, 1.2], "range_without_RPBE": [1.7, 1.5, 1.2]}}}, "in_rev-vdW-DF2": {"apart": {"Al(Me-amd)*": "Al to 2 Al and 2 Ir", "Al*": "Al to 2 Al and 2 Ir", "Me-amd*": "N to 1 Ir (×2)"}, "along_the_path": {"before": {"eV_against_the_top_on_the_structures_mesh": -0.69, "parting_Al1–N6_Å": 1.88, "bonded": "Al to 2 Al and 2 Ir; N to 1 Al"}, "top": {"eV_against_the_top_on_the_structures_mesh": 0.0, "parting_Al1–N6_Å": 1.93, "bonded": "Al to 2 Al and 2 Ir; N to 1 Al"}, "after": {"eV_against_the_top_on_the_structures_mesh": -0.06, "parting_Al1–N6_Å": 1.93, "bonded": "Al to 2 Al and 2 Ir; N to 1 Al and 1 Ir"}}, "at_the_top": {"bonds_to_the_slab_Å": {"Al1–Ir(s)": [2.36, 2.47], "Al1–Al(s)": [2.83, 2.93], "N12–Al(s)": [2.06]}, "own_bonds_Å": {"Al1–N6": 1.93, "C2–N6": 1.47, "N6–C7": 1.32, "C7–C8": 1.49, "C7–N12": 1.39, "N12–C13": 1.48}, "bader_charge_e": 0.91, "bader_charges_e": {"Al1": 1.72, "C2": 0.31, "N6": -1.4, "C7": 0.97, "C8": -0.0, "N12": -1.24, "C13": 0.29}, "work_function_eV": {"clean": 5.22, "with_it": 3.41}, "d_band_centre_of_the_bonded_atoms_when_clean_eV": -1.69, "largest_move_of_a_slab_atom_Å": 0.23, "wavenumbers_cm-1": "44 63 74 94 109 127 161 182 214 223 243 259 278 320 345 424 527 548 616 801 935 970 1016 1074 1082 1089 1101 1138 1275 1323 1378 1386 1391 1405 1417 1425 1431 1441 1503 2825 2868 2915 2920 2948 2983 2988 3024 3055", "structure_Å": "Al1 0.00 0.00 1.71; C2 -1.46 1.83 3.57; H3 -1.74 1.72 4.63; H4 -0.46 2.29 3.51; H5 -2.18 2.51 3.07; N6 -1.42 0.53 2.90; C7 -2.50 -0.22 2.80; C8 -3.80 0.18 3.44; H9 -3.67 0.52 4.47; H10 -4.53 -0.63 3.38; H11 -4.20 1.03 2.84; N12 -2.43 -1.35 2.01; C13 -2.52 -2.58 2.83; H14 -1.67 -2.64 3.53; H15 -2.48 -3.44 2.14; H16 -3.47 -2.64 3.38; Al(s) -1.74 1.15 -0.20; Al(s) 1.86 -1.42 -0.05; Ir(s) 0.92 1.09 -0.17; Ir(s) -0.82 -1.45 -0.11; Al(s) -3.47 -1.39 0.23"}}, "doubts": ["Some of these results are doubtful; see the notes after them."], "notes_on_the_results": {"doubts": ["On a rigid slab the saddle has no imaginary mode, so its lowest one is left out of the rates."]}, "run_times": ["a search for a fragment's poses with the learned potential PET-MAD (80 atoms): 399 s on 16 vCPUs (AMD EPYC).", "a search for a step's saddles with the learned potential PET-MAD, 2 runs (80 atoms): 1,186 to 1,551 s each on 16 vCPUs (AMD EPYC).", "rev-vdW-DF2 search for a saddle and its ends in our DFT code, with the learned potential PET-MAD choosing the steps, 3 runs (80 atoms): 391 to 1,219 s each on 16 vCPUs (AMD EPYC, Intel Xeon).", "rev-vdW-DF2 relaxation of a slab in our DFT code (64 atoms): 18 s on 16 vCPUs (AMD EPYC).", "rev-vdW-DF2 single point on a slab in our DFT code, with a search for lower electronic states, 3 runs (64 to 80 atoms): 13 to 343 s each on 16 vCPUs (AMD EPYC, Intel Xeon).", "r²SCAN+rVV10 single point on a slab in our DFT code, with a search for lower electronic states, 2 runs (64 to 80 atoms): 79 to 131 s each on 16 vCPUs (AMD EPYC).", "optB88-vdW single point on a slab in our DFT code, with a search for lower electronic states, 2 runs (64 to 80 atoms): 30 to 47 s each on 16 vCPUs (AMD EPYC).", "RPBE single point on a slab in our DFT code, with a search for lower electronic states, 2 runs (64 to 80 atoms): 19 to 101 s each on 16 vCPUs (AMD EPYC, Intel Xeon).", "searches for saddles and their ends with a learned potential, and not DFT (80 atoms): 21 s on one shared H100.", "rev-vdW-DF2 force constants of an adsorbate by finite differences in our DFT code, 3 runs (80 atoms): 358 to 617 s each on 16 vCPUs (AMD EPYC)."]}